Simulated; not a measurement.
{"formula": "ScZrAg", "space_group": "Cmcm", "property": "orbital make-up of the electronic states", "method": {"name": "r²SCAN, with Löwdin's projections of the states", "program": "our DFT code", "known_error": "In our tests on 61 crystals, our DFT code and VASP agreed within 0.05 eV on a centre and 1 point on a share nine times in ten, but another choice of orbitals often changes a share by 10 to 60% of itself, and typically moves a centre by 0.1 eV, or by 0.3 for an early metal's d and 0.7 for a metal's p."}, "notes": ["Our DFT code projects the states on free atoms' orbitals, made orthogonal by Löwdin's method, and our own script averages over energy, so counts and shares are approximate.", "A shell's centre is the mean energy of the middle 80% of its filled states, over all its element's atoms, and its marks are the means around their 10% and 90% points. Its count includes its share of the bonds, so a formally empty shell has one too.", "Energies are from the Fermi level, and states are counted down to −12 eV, or −17 for Sc 3d and Zr 4d. A shell may have gaps between its marks, so its centre is a mean and needn't be a level. Weight in a distant band can pull a mark far out, and the centre too.", "Densities of states are of both spins, and are converged to about 5%, except beside narrow peaks and in dips. Those at the Fermi level are averaged over about 0.1 eV, so beside a steep edge they take in its tail.", "The rest of the states lies in shells that aren't named, such as most elements' outer s, or in no orbital, as between the atoms. Most metals' empty p shells aren't projected on, so their neighbours' counts and shares take in part of that weight.", "The d shell of Sc is wide enough to take in part of the neighbours' states, so its weight in the filled states and at the Fermi level can be too high."], "structure": {"cell": {"a": 3.253, "b": 15.808, "c": 4.917}, "sites": [["Sc", "4c", 0, 0.0954, 0.25], ["Zr", "4c", 0, 0.776, 0.25], ["Ag", "4c", 0, 0.4393, 0.25]], "relaxed_in": "r²SCAN", "starting_structure": "a calculated one from the Alexandria database"}, "values": {"filled_shells": {"Sc 3d": {"electrons_per_atom": 1.8, "centre_eV": -1.39, "lower_mark_eV": -4.7, "upper_mark_eV": -0.2}, "Zr 4d": {"electrons_per_atom": 3.2, "centre_eV": -1.36, "lower_mark_eV": -3.0, "upper_mark_eV": -0.3}, "Ag 4d": {"electrons_per_atom": 9.7, "centre_eV": -5.24, "lower_mark_eV": -5.7, "upper_mark_eV": -4.5}}, "states_at_the_fermi_level_per_eV_per_atom": 0.91, "mean_states_per_eV_per_atom_in_ranges_from_the_fermi_level": {"−1.5 to 0 eV": 0.86, "−0.3 to 0 eV": 1.01, "0 to 0.3 eV": 0.75, "0 to 1.5 eV": 1.19}, "shares_at_the_fermi_level_percent": {"Sc 3d": 43, "Zr 4d": 33, "Ag 4d": 3, "the rest": 22}, "states_at_the_fermi_level_per_eV_per_atom_of_its_element": {"Sc 3d": 1.16, "Zr 4d": 0.89, "Ag 4d": 0.076}}, "ground_state": {"method": "r²SCAN", "program": "our DFT code", "energy_above_hull_meV_per_atom": 46, "magnetic_order": "none"}, "notes_on_the_results": {"notes": ["Within 1.5 eV of the Fermi level the density of states, per eV and atom and averaged over about 0.1 eV, is highest (1.93) at +1.40 eV. Within 1.5 eV of the Fermi level it is lowest (0.60) at −0.70 eV."]}, "run_times": {"this_property": ["Our DFT code, r²SCAN single point with density of states (6 atoms, 847 k-points, 6,174-point k-mesh for the density of states): 30 s on 16 vCPUs (AMD EPYC)."]}}